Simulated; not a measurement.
{"material": "amorphous Sb₃₁Ge₁₁S₃₃Se₂₅", "family": "selector and phase-change alloys", "design": {"base": "S", "second": "Sb", "second_percent": 31, "third": "Ge", "third_percent": 11, "fourth": "Se", "fourth_percent": 25}, "nominal_atomic_percent": {"Ge": 11.0, "S": 33.0, "Sb": 31.0, "Se": 25.0}, "method": "A learned potential (a NEP) cooled 6 melts of about 100 atoms (starting temperature 1200 K) at 0.7 K/ps, under 0.3 GPa, and another, PET-MAD, annealed them. r²SCAN+rVV10 then relaxed each glass's atoms and volume at 0 K. The melts were cooled under a load, which was chosen to bring six trial glasses near their measured densities. So fast a quench leaves more disorder than a real glass has, and the composition may really crystallise or unmix. VASP then calculated the cells in r²SCAN+rVV10 at one k-point, without spin. A cell counts as relaxed if no force is over 0.15 eV/Å. A learned potential proposes how the ions follow a strain or a field, and directions in which it slides are pinned. That can leave one cell's modulus a fifth too high. The moduli are Voigt's averages, an upper bound. Neighbours are counted within 0.4 Å of the sum of their covalent radii but not across four-membered rings, and their means are over the atoms. The mean bond length averages each kind of bond's median. The formation energy is from the elements' crystals and molecules, whose runs had their own cutoff and k-meshes, with no correction. The electrons' responses are plain r²SCAN's. The spectrum is of independent electrons on a finer mesh, with the empty bands raised by HSE06's shift. Tauc's line is fitted where α is 100,000 to 400,000 per cm. The index is at 1550 nm, from that spectrum alone. The index leaves out the defects' absorption, below the Tauc gap or under 0.25 eV in r²SCAN. A nearly gapless cell's index can be a fifth from the others'.", "check_against_measurements": {"summary": "Against measurements on chalcogenide films and glasses, this method's mean error, and its root-mean-square error in a change, were: density 3% low and 4% (32 cases, and 1 with no value); Young's modulus 14% low and 20% (32 cases); index 7% high and 11% (18 cases); dielectric constant κ 4% high and 24% (8 cases, and 2 with no value); Tauc gap 22% low and 29% (27 cases). Over amorphous materials of all sorts, they were 1% high and 2% for 50 bond lengths, and 1% high and 13% for 53 coordination numbers. Between like materials the Tauc gap did no better than predicting no change. There were too few cases to judge dielectric constant κ. No formation energy or thermal conductivity was compared.", "properties": {"density": {"bar": "met", "least_change_taken_as_resolved": "10%"}, "Young's modulus": {"bar": "missed, with an error in a change of 20%, against a bar of 13% and 44% for predicting no change", "least_change_taken_as_resolved": "22%"}, "refractive index": {"bar": "missed, with an error in a change of 11%, against a bar of 3.5% and 22% for predicting no change", "least_change_taken_as_resolved": "13%"}, "mean bond length": {"bar": "missed, with an error in a change of 2.7% among films, against a bar of 2% and 22% for predicting no change", "least_change_taken_as_resolved": "4%"}, "mean coordination number": {"bar": "missed, with an error in a change of 13% (15% among films), against a bar of 10% and 69% for predicting no change", "least_change_taken_as_resolved": "17%"}}, "failed": {"Tauc gap, between like materials": "an error in a change of 29%, against a bar of 9% and 24% for predicting no change"}}, "remarks": ["Tauc's line is fitted to the cells' mean r²SCAN spectrum of independent electrons, raised by that much, where α is 100,000 to 400,000 cm⁻¹."], "density_g_per_cm3": {"mean": 4.346, "standard_error": 0.036, "cells": 6}, "youngs_modulus_gpa": {"mean": 18.421, "standard_error": 0.642, "cells": 5}, "refractive_index": {"mean": 2.898, "standard_error": 0.037, "cells": 4}, "static_dielectric_constant": {"mean": 19.844, "standard_error": 1.705, "cells": 3}, "tauc_gap_ev": {"mean": 1.55, "standard_error": 0.037, "cells": 4}, "mean_coordination": {"mean": 2.583, "standard_error": 0.023, "cells": 6}, "mean_bond_length_angstrom": {"mean": 2.503, "standard_error": 0.002, "cells": 6}, "formation_energy_ev_per_atom": {"mean": -0.194, "standard_error": 0.002, "cells": 6}, "reuss_lower_bound_on_youngs_modulus_gpa": 15.603, "neighbours": {"Ge": {"Ge": {"number": 0.061, "median_distance_angstrom": 2.551}, "S": {"number": 2.015, "median_distance_angstrom": 2.24}, "Sb": {"number": 0.182, "median_distance_angstrom": 2.748}, "Se": {"number": 1.545, "median_distance_angstrom": 2.384}}, "S": {"Ge": {"number": 0.672, "median_distance_angstrom": 2.24}, "Sb": {"number": 1.374, "median_distance_angstrom": 2.496}}, "Sb": {"Ge": {"number": 0.065, "median_distance_angstrom": 2.748}, "S": {"number": 1.462, "median_distance_angstrom": 2.496}, "Sb": {"number": 0.409, "median_distance_angstrom": 2.942}, "Se": {"number": 1.161, "median_distance_angstrom": 2.638}}, "Se": {"Ge": {"number": 0.68, "median_distance_angstrom": 2.384}, "Sb": {"number": 1.44, "median_distance_angstrom": 2.638}}}, "spectrum": {"note": "Near and below the gap it includes the defect states that so fast a quench leaves.", "photon_energy_ev": [0.5, 1.0, 1.5, 2.0, 2.5, 3.0, 3.5, 4.0, 4.5], "epsilon_2": [0.0, 0.2, 0.921, 2.0, 4.609, 7.626, 9.59, 10.643, 10.628]}, "notes_on_the_results": {"remarks": ["Cell 4 gave no response to a field. Its Born charges missed their sum rule by over 0.1 e an atom, as a stalled run's can, and it is left out.", "Cell 5 gave no elastic constants. The learned potential, which proposes the ions' moves, kept sliding into other minima.", "HSE06's highest filled and lowest empty levels at Γ, which may be a defect's, lie 1.09, 1.28, 1.23, 1.75 eV apart in the cells. It puts the six levels on each side of the gap 0.43 eV further apart, on average, than r²SCAN does.", "The cells' own indices are 2.951, 2.963, 2.874, 2.800, and those cells' mean density is 4.340 g/cm³."]}, "run_times": ["melt and quench on a learned NEP in LAMMPS, and an anneal on PET-MAD-S 1.6, 6 runs (97 to 103 atoms): 733 to 1,381 s each on 4 vCPUs (AMD EPYC, Intel Xeon).", "r²SCAN+rVV10 relaxation in VASP, 6 runs (97 to 103 atoms): 1,044 to 3,124 s each on 16 vCPUs (AMD EPYC, Intel Xeon).", "r²SCAN response to a field in VASP, 4 runs (97 to 103 atoms): 1,404 to 3,698 s each on 16 vCPUs (AMD EPYC, Intel Xeon).", "r²SCAN+rVV10 force constants in VASP, 3 runs (97 to 103 atoms): 685 to 744 s each on 16 vCPUs (AMD EPYC).", "r²SCAN+rVV10 elastic constants in VASP, 5 runs (97 to 103 atoms): 622 to 1,628 s each on 16 vCPUs (AMD EPYC, Intel Xeon).", "HSE06 levels in VASP, 4 runs (97 to 103 atoms): 142 to 259 s each on 16 vCPUs (AMD EPYC, Intel Xeon).", "r²SCAN optical spectrum in VASP, 4 runs (97 to 103 atoms): 643 to 1,464 s each on 16 vCPUs (AMD EPYC).", "r²SCAN+rVV10 elastic constants in VASP, with no result: 217 s on 16 vCPUs (AMD EPYC)."]}